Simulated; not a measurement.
{"formula": "Pd8Ge2Te", "space_group": "C2/m", "property": "plasma frequency and Fermi velocity", "method": {"name": "r²SCAN", "program": "The DFT code and BoltzTraP2 26.3.1", "known_error": "In our tests on 28 metals, its plasma frequencies missed the measured ones by 13% in the median and were mostly too high, most of all in the magnets Fe and FeSn, at 1.7 and 2.6 times the measured."}, "notes": ["BoltzTraP2 interpolated the bands from 2684 irreducible k-points. The sums over the Fermi surface are at 300 K, without spin–orbit coupling. The plasma frequency is Drude's, unscreened. All electrons are taken to have one mean free path λ, which isn't calculated. Correlations that make electrons heavier are left out."], "structure": {"cell": {"a": 14.922, "b": 3.999, "c": 6.258, "beta": 110.13}, "sites": [["Pd", "4i", 0.094, 0, 0.4663], ["Pd", "4i", 0.1742, 0, 0.9517], ["Pd", "4i", 0.3016, 0, 0.695], ["Pd", "4i", 0.4664, 0, 0.2513], ["Ge", "4i", 0.3118, 0, 0.3117], ["Te", "2a", 0, 0, 0]], "relaxed_in": "r²SCAN", "starting_structure": "a calculated one from the Alexandria database"}, "values": {"plasma_frequency_eV": 4.36, "rms_fermi_velocity_1e5_m_per_s": 6.03, "resistivity_times_mean_free_path_1e-16_ohm_m2": 16.3, "lowest_plasma_frequency_eV": 3.63, "highest_plasma_frequency_eV": 4.78, "resistivity_times_mean_free_path_along_best_axis_1e-16_ohm_m2": 14.4, "resistivity_times_mean_free_path_along_worst_axis_1e-16_ohm_m2": 21.1}, "ground_state": {"method": "r²SCAN", "program": "dft", "energy_above_hull_meV_per_atom": 9, "magnetic_order": "none"}, "notes_on_the_results": {"notes": ["The plasma frequency is 4.78 eV along b, 4.58 at 3° from c and 3.63 at 3° from the normal to the bc plane, with a root mean square of 4.36. On their own k-mesh, these sums have 0.32 states per eV and atom at the Fermi level.", "The resistivity times λ is 14.4 × 10⁻¹⁶ Ω m² along b, 14.8 at 2° from c and 21.1 at 2° from the normal to the bc plane, with a harmonic mean of 16.3."]}, "run_times": {"this_property": ["r²SCAN single point with band energies, 9 runs (11 atoms, 288 k-points): from 18 s (bands at 128 k-points) to 96 s (bands at 895 k-points) on 16 vCPUs, summing to 5.2 min.", "BoltzTraP2, band interpolation and Boltzmann transport, 4 runs (11 atoms, 4 bands): from 5 s (128 irreducible k-points) to 37 s (2,684 irreducible k-points) on 4 vCPUs (AMD EPYC), summing to 54 s.", "Together these used 87 vCPU-minutes."]}}